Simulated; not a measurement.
{"formula": "Ba3(PO4)2", "space_group": "P2_1/c", "property": "relaxed structure and formation energy", "method": {"name": "r²SCAN", "program": "dft", "known_error": "On oxides and halides in our tests, it missed measured formation enthalpies by 0.07 eV per atom and volumes by 1% on average. Its competing phases and elements may have used any of our builds. Put on one zero, their energies agreed within 0.13 meV per atom in nine of ten, but about one magnetic run in fifty ended in another state."}, "notes": ["A learned potential took the relaxation's first steps, and DFT finished it. No distortion of lower symmetry was looked for, except any that an order of spins or orbitals brings, so the crystal may be unstable against one.", "The hull is built from a list of measured and predicted phases of these elements, in the same method. Most of those were relaxed by a learned potential and then loosely by DFT, which in a few left the potential's cell as it was.", "A label such as Ba1 counts that element's sites, in the structure's order.", "The formation energy is relative to bcc Ba, black P (measured enthalpies usually start from red P or else from white P, which lies higher) and O₂ molecules.", "The gap in r²SCAN is typically 20 to 30% too narrow, by our tests."], "structure": {"cell": {"a": 5.75, "b": 10.293, "c": 10.389, "beta": 121.67}, "sites": [["Ba", "2a", 0, 0, 0], ["Ba", "4e", 0.1153, 0.1367, 0.6718], ["P", "4e", 0.3041, 0.6819, 0.2594], ["O", "4e", 0.1597, 0.6213, 0.3358], ["O", "4e", 0.217, 0.6038, 0.1137], ["O", "4e", 0.2198, 0.6739, 0.7214], ["O", "4e", 0.3837, 0.1751, 0.1332]], "relaxed_in": "r²SCAN", "before_relaxation": {"source": "a guess, made by putting other elements into another crystal's structure, and relaxing or resizing it with learned potentials", "space_group": "P2_1/c", "cell": {"a": 5.831, "b": 10.114, "c": 10.406, "beta": 122.29}, "sites": [["Ba", "2a", 0, 0, 0], ["Ba", "4e", 0.1226, 0.1361, 0.6753], ["P", "4e", 0.3028, 0.6848, 0.2615], ["O", "4e", 0.159, 0.6202, 0.3353], ["O", "4e", 0.2135, 0.6097, 0.1123], ["O", "4e", 0.2223, 0.6678, 0.7291], ["O", "4e", 0.3866, 0.1754, 0.1305]]}}, "values": {"formation_energy_eV_per_atom": -3.031, "energy_above_hull_meV_per_atom": 120, "cohesive_energy_eV_per_atom": 5.77, "band_gap_eV": 4.79, "gap_is_direct": false, "least_direct_gap_eV": 4.83, "density_g_per_cm3": 3.82, "volume_Å3_per_atom": 20.13, "magnetic_order": "none", "dimensions_of_bonding": 3, "is_polar": false, "nearest_neighbours_Å": {"P–O": 1.54, "Ba–O": 2.57}, "neighbours": {"Ba1": "6 O (2 at 2.61, 2 at 2.64 and 2 at 2.65 Å) [BaO₆ octahedron, angles 79 to 101°]", "Ba2": "7 O at 2.57 to 3.40 Å [2 more O at 3.99 to 4.07 Å]", "P": "4 O (1 at 1.54 and 3 at 1.55 Å)", "O1": "1 P at 1.55 Å and 3 Ba (1 at 2.64, 1 at 2.93 and 1 at 3.09 Å)", "O2 and O4": "1 P at 1.54 to 1.55 Å and 2 Ba at 2.57 to 2.68 Å", "O3": "1 P at 1.55 Å and 3 Ba (1 at 2.65, 1 at 2.71 and 1 at 3.40 Å)"}, "shortest_distances_of_other_pairs_Å": {"Ba–P": 3.41}, "lowest_mixture_of_other_formulas": [{"formula": "Ba5O(PO4)3", "space_group": "P6_3", "share_of_atoms": 0.824, "formation_energy_eV_per_atom": -3.028, "structure_is_from": "the Materials Project"}, {"formula": "Ba2P2O7", "space_group": "Pnma", "share_of_atoms": 0.166, "formation_energy_eV_per_atom": -3.018, "structure_is_from": "the Materials Project"}, {"formula": "Ba3P4", "space_group": "Fdd2", "share_of_atoms": 0.011, "formation_energy_eV_per_atom": -1.173, "structure_is_from": "the Materials Project"}], "energy_above_that_mixture_meV_per_atom": -24}, "measured": ["Measured on Ba3(PO4)2 (R-3m): density 5.25 g/cm³.", "Measured on Ba3(PO4)2 (R-3m): formation enthalpy -998 kcal/mol, or -3.329 eV/atom (298 K).", "Measured on Ba3(PO4)2 (R-3m): formation enthalpy -998 kcal/mol (298 K).", "Measured on Ba3(PO4)2 (R-3m): formation enthalpy -4174 kJ/mol, or -3.328 eV/atom (298.15 K).", "Measured on Ba3P2O8 (R-3m): volume 14.63 Å³/atom (300 K, diffraction).", "Measured on Ba3P2O8 (R-3m): volume 14.64 Å³/atom (diffraction)."], "notes_on_the_results": {"notes": ["Through its 6 O, Ba1 shares edges with 4 Ba, and corners with 2 Ba (Ba–O–Ba 99°) and 6 P. Through its 7 O, Ba2 shares edges with 3 Ba and 3 P, and corners with 5 Ba and 1 P. Through its 4 O, P shares edges with 3 Ba, and corners with 4 Ba.", "The crystal lies 120 meV per atom above another structure of this formula, a measured one (COD 1544726) in space group R-3m. That structure has a formation energy of −3.151 eV per atom and 14.7 Å³ per atom, and is listed with 13 atoms in its primitive cell. On its own mesh of k-points, that structure's gap is 6.0 eV in r²SCAN.", "The relaxed crystal is itself among the listed phases, one built by analogy with a form of Mg₃P₂O₈.", "No moments survive from a start with parallel spins.", "The band gap is indirect, from the zone-boundary point k = (0.5, 0, 0) to Γ. The least direct gap lies at Γ. Here k is in the reciprocal axes of the conventional cell."]}, "run_times": {"relaxation_and_ground_state": ["The learned potential PET-MAD, first guess at the structure, which DFT may not use (26 atoms): 15 s on 4 vCPUs (AMD EPYC).", "r²SCAN single point, 2 runs (26 atoms): 12 s (24 k-points, spin-polarised) and 12 s (84 k-points) on 16 vCPUs (AMD EPYC).", "r²SCAN relaxation (26 atoms, 24 k-points, 7 steps): 14 s on 16 vCPUs (AMD EPYC).", "r²SCAN single point with band energies, 2 runs (26 atoms, 24 k-points): 10 s (bands at 20 k-points) and 18 s (bands at 75 k-points) on 16 vCPUs (AMD EPYC).", "Together these used 19 vCPU-minutes."]}}